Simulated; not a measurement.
{"formula": "Rb2NpO2Br4", "space_group": "C2/m", "property": "effective masses", "method": {"name": "r²SCAN+rVV10 without spin–orbit coupling or phonons, as the bare bands' conductivity masses, averaged over each edge's carriers at 300 K", "program": "The DFT code and BoltzTraP2 26.3.1"}, "notes": ["A carrier's mass is the harmonic mean over directions.", "The distance to the next band is the least at one k-point, among the states within 0.1 eV of the edge.", "The masses are averaged over magnetic domains.", "The moments are held in their order, which a real crystal may have lost at 300 K. Another order, even of nearly the same energy, can halve or double a heavy mass.", "Values are capped at 50 mₑ. A heavier mass is only rough, and the interpolation's noise can make it far too light.", "In reality an actinide's 5f bands are much changed by spin–orbit coupling and by correlation, which are left out, so the figures for any edge that is made of them are only a rough guide.", "The remaining notes are on the crystal's structure and ground state.", "A partly filled 5f shell has several states in r²SCAN, and a calculation can end in one that is up to 0.1 eV per atom above the lowest, with another gap and another ranking of the magnetic orders.", "The ground state's moments on neptunium are the spins alone, without the orbital moments that spin–orbit coupling brings. The real moments on neptunium, and their order, may be quite different, or they may vanish.", "r²SCAN puts the filled 5f levels of neptunium too high and the empty ones too low, so the real gap may be much wider than r²SCAN's, as it was by 1.5 to 2 eV in our tests of three dioxides.", "With spin–orbit coupling a gap in r²SCAN+rVV10 is usually too narrow, so it needn't be nearer the real one than the gap without.", "r²SCAN+rVV10 can choose the wrong magnetic order, or give one to a crystal that really has none."], "caution": "Some of these results are doubtful; see the notes after them.", "structure": {"cell": {"a": 11.843, "b": 7.783, "c": 5.893, "beta": 97.5}, "sites": [["Rb", "4i", 0.3465, 0, 0.2091], ["Np", "2a", 0, 0, 0], ["O", "4i", 0.1186, 0, 0.8498], ["Br", "8j", 0.1102, 0.2582, 0.2782]], "relaxed_in": "r²SCAN+rVV10", "starting_structure": "a calculated one, made by putting other elements into a structure from the Materials Project or the Crystallography Open Database and relaxing it with the learned potential PET-OMat"}, "values": {"electron_mass_mₑ": 44, "electron_masses_by_direction_mₑ": {"at 22° from [101]": 20, "along b": "over 50", "at 15° from [10−1]": "over 50"}, "electron_density_of_states_mass_mₑ": 22, "effective_density_of_conduction_states_at_300_K_per_cm3": 2.6e+21, "distance_to_the_next_conduction_band_of_its_spin_eV": 0.0, "hole_mass_mₑ": "over 50", "hole_masses_by_direction_mₑ": {"at 8° from the normal to the ab plane": "over 50", "across that direction": "over 50"}, "hole_density_of_states_mass_mₑ": 27, "effective_density_of_valence_states_at_300_K_per_cm3": 3.5e+21, "distance_to_the_next_valence_band_of_its_spin_eV": 0.35}, "ground_state": {"method": "r²SCAN+rVV10", "program": "dft", "energy_above_hull_meV_per_atom": 9, "magnetic_order": "antiferromagnetic"}, "notes_on_the_results": {"notes": ["Electrons: 20.5 mₑ at 22° from [101], 58 along b and 560 at 15° from [10−1], with a harmonic mean of 44.2. Their density-of-states mass, with all bands and valleys, is 22.2 mₑ. At the edge's own wavevector, the next band of its spin lies 0.02 eV higher. Among the states within 0.1 eV of the edge, that vertical distance falls to zero.", "Holes: 37000 mₑ at 8° from the normal to the ab plane and 16000 across that direction, with a harmonic mean of 20000. Their density-of-states mass, with all bands and valleys, is 27.1 mₑ. At the edge's own wavevector, the next band of its spin lies 0.59 eV lower. Among the states within 0.1 eV of the edge, that vertical distance falls to about 0.35 eV.", "The gap of these bands, 1.33 eV, is well under HSE06's, 2.73, so their edges may be other states than the real ones, or have other shapes.", "The magnetic cell is twice as large as the crystal's primitive cell. That folds the bands, so the next band can be the same one, brought from another wavevector.", "The interpolation failed our checks on a uniform k-mesh of 120 points, so these masses are from one of 288, with any finer points near the band edges.", "A check of the slopes at some points suggests that the interpolation makes the holes about 8% too light.", "The remaining notes are on the crystal's structure and ground state.", "The crystal lies 9 meV per atom above another structure of this formula, one built by analogy with a form of Cs₂UO₂Br₄, in space group P2_1/c."], "on_the_method": {"known_error": "We have no test on magnets or on bands as narrow as its electrons' and holes', whose masses depend strongly on the functional, and whose real carriers often hop as small polarons."}}, "run_times": {"this_property": ["r²SCAN+rVV10 single point with band energies, 11 runs (18 atoms, 128 k-points, spin-polarised): from 59 s (bands at 27 k-points) to 4.5 min (bands at 401 k-points) on 16 vCPUs, summing to 24 min.", "BoltzTraP2, band interpolation and Boltzmann transport, 2 runs (18 atoms, 12 bands): 6 s (178 irreducible k-points) and 24 s (935 irreducible k-points) on 4 vCPUs (AMD EPYC).", "Together these used 6.5 vCPU-hours."]}}